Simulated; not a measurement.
{"formula": "La6In5Ga", "space_group": "Cmmm", "property": "plasma frequency and Fermi velocity", "method": {"name": "r²SCAN", "program": "The DFT code and BoltzTraP2 26.3.1", "known_error": "In our tests on 28 metals, its plasma frequencies missed the measured ones by 13% in the median and were mostly too high, most of all in the magnets Fe and FeSn, at 1.7 and 2.6 times the measured."}, "notes": ["BoltzTraP2 interpolated the bands from 1734 irreducible k-points. The sums over the Fermi surface are at 300 K, without spin–orbit coupling. The plasma frequency is Drude's, unscreened. All electrons are taken to have one mean free path λ, which isn't calculated. Correlations that make electrons heavier are left out."], "structure": {"cell": {"a": 5.565, "b": 16.69, "c": 7.832}, "sites": [["La", "4k", 0, 0, 0.2579], ["La", "8n", 0, 0.3379, 0.253], ["In", "2b", 0.5, 0, 0], ["In", "4i", 0, 0.1688, 0], ["In", "4j", 0, 0.1706, 0.5], ["Ga", "2c", 0.5, 0, 0.5]], "relaxed_in": "r²SCAN", "starting_structure": "a calculated one from the Alexandria database"}, "values": {"plasma_frequency_eV": 2.87, "rms_fermi_velocity_1e5_m_per_s": 4.65, "resistivity_times_mean_free_path_1e-16_ohm_m2": 33.0, "lowest_plasma_frequency_eV": 2.79, "highest_plasma_frequency_eV": 2.95, "resistivity_times_mean_free_path_along_best_axis_1e-16_ohm_m2": 31.3, "resistivity_times_mean_free_path_along_worst_axis_1e-16_ohm_m2": 34.2}, "ground_state": {"method": "r²SCAN", "program": "dft", "energy_above_hull_meV_per_atom": 35, "magnetic_order": "none"}, "notes_on_the_results": {"notes": ["The plasma frequency is 2.95 eV along c, 2.86 along a and 2.79 along b, with a root mean square of 2.87. On their own k-mesh, these sums have 0.44 states per eV and atom at the Fermi level.", "The resistivity times λ is 31.3 × 10⁻¹⁶ Ω m² along a, 33.6 along b and 34.2 along c, with a harmonic mean of 33.0."]}, "run_times": {"this_property": ["r²SCAN single point with band energies, 9 runs (12 atoms, 144 k-points): from 14 s (bands at 45 k-points) to 1.8 min (bands at 1,734 k-points) on 16 vCPUs (AMD EPYC), summing to 5.8 min.", "BoltzTraP2, band interpolation and Boltzmann transport, 5 runs (12 atoms): from 3 s (11 bands, 45 irreducible k-points) to 19 s (10 bands, 1,734 irreducible k-points) on 4 vCPUs (AMD EPYC), summing to 37 s.", "Together these used 96 vCPU-minutes."]}}